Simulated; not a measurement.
{"formula": "LuYV2O8", "space_group": "I-4m2", "property": "spin–orbit splittings at the band edges", "method": {"name": "r²SCAN with spin–orbit coupling", "program": "dft", "known_error": "In our tests on 11 semiconductors with no atom heavier than tellurium, r²SCAN's split-off energies were typically 5% under the measured ones (in Carrier and Wei, arXiv:cond-mat/0403409), while its gaps are usually too narrow, and its spin splittings have had only one test against measurement (Sakano et al., arXiv:1205.3005)."}, "notes": ["The bands, and so the gap, were made self-consistent with spin–orbit coupling, with no atom moved.", "r²SCAN puts lutetium's filled 4f level too high, so it may form the valence top here or mix into it, where a real crystal's doesn't.", "The remaining notes are on the crystal's structure and ground state.", "In our tests on thirteen oxides of pentavalent V, the gap in r²SCAN was from 13% narrower than the measured one to 30% wider, and more often wider."], "values": {"r²SCAN_gap_without_the_coupling_eV": 3.33, "r²SCAN_gap_with_the_coupling_eV": 3.33, "valence_top_at": "Γ", "conduction_bottom_at": "Γ", "valence_spin_splitting_meV": 0, "valence_spin_splitting_coefficient_α_eV_Å": "under 0.05", "conduction_spin_splitting_meV": 0, "conduction_spin_splitting_coefficient_α_eV_Å": "under 0.05"}, "structure": {"cell": {"a": 7.072, "c": 6.25}, "sites": [["Lu", "2a", 0, 0, 0], ["Y", "2c", 0, 0.5, 0.25], ["V", "2b", 0, 0, 0.5], ["V", "2d", 0, 0.5, 0.75], ["O", "8i", 0.1839, 0, 0.6763], ["O", "8i", 0.313, 0, 0.0772]], "relaxed_in": "r²SCAN", "starting_structure": "a guess, made by putting other elements into another crystal's structure, and relaxing or resizing it with learned potentials"}, "ground_state": {"method": "r²SCAN", "program": "dft", "energy_above_hull_meV_per_atom": 2, "magnetic_order": "none"}, "notes_on_the_results": {"notes": ["Without the coupling, neither edge is a threefold level that lies clear of the other bands, so no split-off energy is given.", "Spins at the valence edge: the band's two branches lie within 1 meV of each other. Near Γ they have no splitting that is linear in k, or one with a coefficient under 0.05 eV Å.", "Spins at the conduction edge: the band's two branches lie within 1 meV of each other. Near Γ they have no splitting that is linear in k, or one with a coefficient under 0.05 eV Å."]}, "run_times": {"this_property": ["r²SCAN+SOC single point with band energies (12 atoms, 4×4×4 k-mesh, with a search for the band edges over many further k-points): 12 s on 16 vCPUs (AMD EPYC)."]}}